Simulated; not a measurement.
{"material": "HfWSi", "space_group": "Pnma (62)", "method": "Plane-wave PAW DFT in our DFT code, on a perfect, fully ordered crystal, which may really be disordered, or stable only at another pressure or temperature. The main method, r²SCAN, relaxed it at 0 K within its space group, and searched its primitive cell for a lower electronic or magnetic state. Its Fermi surface is in r²SCAN, PBEsol, LAK (the meta-GGA of Lebeda, Aschebrock and Kümmel), HSE06 and r²SCAN with spin–orbit coupling, all from that structure and any moments, with no further search. Spin–orbit coupling is left out unless it's named. The interpolated bands were cut into sheets at a row of energies, for a thermal mean at 295 K, and Chambers's formula was summed over the electrons' semiclassical orbits on them, without magnetic breakdown. Except in any section on phonons, the scattering isn't calculated. Every state is assumed to have either the same mean free path λ or the same relaxation time, whose size then cancels from the weak-field Hall coefficient. In r²SCAN with spin–orbit coupling the sheets are the program's coarser ones, since the run with the usual ones failed. The Hall tensors for assumed scattering in r²SCAN with spin–orbit coupling, at 295 K, and any bands' parts of them, come instead from further runs, in which our own code summed the weak-field limit of Chambers's formula over the sheets' triangles, with no orbits. Those sheets were cut at the usual accuracy, though in r²SCAN with spin–orbit coupling without the program's optional refinement.", "definitions": "The Hall tensor R is that of E = (R B) × J, and is negative for electrons. Its mean is a third of its trace. The Hall density is 1/|eR|, from that mean, and counts the carriers only for a single round pocket. ρλ is the resistivity times an equal path, and its mean is that of the mean conductivity. The Hall mobility is the size of the mean R over the mean resistivity, so in an anisotropic metal it mixes directions. It's left out where the anisotropy is extreme, or puts it above the mobility for every choice of axes. The ballistic conductance is per area of the named plane. x lies along a, y in the plane of a and b, and z at right angles to both.", "tests": "Our tests, as shares of a Hall tensor's largest component (or of 0.5e-10 m³/C, if that is more), for assumed scattering: in the main method, finer meshes and sheets moved about 4,000 metals' tensors at 0 K by a median 0.3%, about one in 100 by over 10%, and the worst by 56%. Our own sum over the triangles stands in for the orbits where the usual sheets failed, where ρλ differs over tenfold between directions, or where the tensors at 0 and 295 K lie very far apart. In PBEsol, VASP with BoltzTraP2 repeated 131 cells of up to 8 atoms within a median 2.5% for equal paths and 5% for equal times, though a tenth were over about 20% off, and the worst 73%. The finer settings moved the mean transverse magnetoresistance at 100 T nm by a median 0.3% of itself and up to 20%, where it's over 0.001%. HSE06's k-mesh is twice as coarse as the others', and neither it nor the phonons' meshes were tested.", "lab_check": "Our Hall coefficients missed their lab check, which was fixed beforehand for equal paths. In 15 nonmagnetic compounds at room temperature, two of them silicides and none an aluminide, the main method's differed from the measured ones by a median 59%, with one sign wrong, and 5 of 14 elements' signs were wrong too. For equal times the compounds' differed by 57%, with no sign wrong. With the phonons' own scattering they differed by 39%, with no sign wrong, in the 14 that gave a value. Most of the measurements are of films or were read off figures, and three doubtful ones were left out. Other studies of three of our worst misses, which we looked for only afterwards, differ from those used by up to tenfold and lie nearer to ours, so these figures may overstate our errors up to twofold.", "series": ["Crystals in Pnma with 4 Hf, 4 Si and 4 X in the primitive cell: Hall coefficients"], "doubts": ["Some of these results are doubtful; see the notes after them."], "with_the_phonons'_scattering": "Its phonons weren't calculated, so its stability is unchecked too.", "Hall_coefficient_at_295_K_for_assumed_scattering_1e-10_m3_C": {"r²SCAN": {"equal_mean_free_paths": {"field along a": -0.502, "field along b": -3.4, "field along c": -0.609, "mean": -1.5}, "equal_relaxation_times": {"field along a": -1.37, "field along b": -6.09, "field along c": 0.24, "mean": -2.4}}, "PBEsol": {"equal_mean_free_paths": {"field along a": -1.04, "field along b": -4.37, "field along c": -1.49, "mean": -2.3}, "equal_relaxation_times": {"field along a": -1.57, "field along b": -5.95, "field along c": -1.08, "mean": -2.87}}, "LAK": {"equal_mean_free_paths": {"field along a": -0.295, "field along b": -3.44, "field along c": 0.244, "mean": -1.16}, "equal_relaxation_times": {"field along a": -1.27, "field along b": -6.87, "field along c": 1.06, "mean": -2.36}}, "HSE06": {"equal_mean_free_paths": {"field along a": -0.278, "field along b": -3.09, "field along c": 0.681, "mean": -0.896}, "equal_relaxation_times": {"field along a": -1.39, "field along b": -6.93, "field along c": 1.48, "mean": -2.28}}, "r²SCAN with spin–orbit coupling": {"equal_mean_free_paths": {"field along a": 1.81, "field along b": -5.86, "field along c": 2.19, "mean": -0.619}, "equal_relaxation_times": {"field along a": 0.058, "field along b": -8.86, "field along c": -0.487, "mean": -3.1}}}, "its_mean_for_equal_paths": {"sign": "All 5 methods with a value have it negative, though they share that assumption.", "range_across_methods_1e-10_m3_C": 1.68, "as_percent_of_their_mean_size": 130.0}, "from_that_mean": {"r²SCAN": {"sign": "as of electrons", "Hall_density_1e22_per_cm3": 4.15, "Hall_density_per_atom": 0.682, "Hall_mobility_for_each_nm_of_path_cm2_V_s": 0.725}, "PBEsol": {"sign": "as of electrons", "Hall_density_1e22_per_cm3": 2.72, "Hall_density_per_atom": 0.446, "Hall_mobility_for_each_nm_of_path_cm2_V_s": 1.16}, "LAK": {"sign": "as of electrons", "Hall_density_1e22_per_cm3": 5.37, "Hall_density_per_atom": 0.883, "Hall_mobility_for_each_nm_of_path_cm2_V_s": 0.544}, "HSE06": {"sign": "as of electrons", "Hall_density_1e22_per_cm3": 6.97, "Hall_density_per_atom": 1.14, "Hall_mobility_for_each_nm_of_path_cm2_V_s": 0.401}, "r²SCAN with spin–orbit coupling": {"sign": "as of electrons", "Hall_density_1e22_per_cm3": 10.1, "Hall_density_per_atom": 1.66, "Hall_mobility_for_each_nm_of_path_cm2_V_s": 0.236}}, "by_band_in_r²SCAN_for_equal_paths": {"about": "The bands near the Fermi level, upwards in energy, but for those with next to no part. Two that a screw axis sticks together on a face of the zone count as one.", "bands": [{"percent_of_the_conductivity": 53.1, "part_of_the_mean_Hall_coefficient_1e-10_m3_C": 7.56}, {"percent_of_the_conductivity": 45.8, "part_of_the_mean_Hall_coefficient_1e-10_m3_C": -8.52}, {"percent_of_the_conductivity": 1.1, "part_of_the_mean_Hall_coefficient_1e-10_m3_C": -0.541}]}, "magnetoresistance": {"about": "The rise of the resistivity in a field, in % and to no finer than 0.001, for equal paths. It depends only on the field times the path. A mean is over fields and currents along x, y and z. These values have no lab check.", "transverse_mean": {"r²SCAN": {"100 T nm": 3.2, "1000 T nm": 80.0}, "PBEsol": {"100 T nm": 3.2, "1000 T nm": 76.0}, "LAK": {"100 T nm": 3.2, "1000 T nm": 82.0}, "HSE06": {"100 T nm": 3.3, "1000 T nm": 85.0}, "r²SCAN with spin–orbit coupling": {"100 T nm": 3.2, "1000 T nm": 83.0}}, "longitudinal_mean": {"r²SCAN": {"100 T nm": 1.4, "1000 T nm": 28.0}, "PBEsol": {"100 T nm": 1.5, "1000 T nm": 28.0}, "LAK": {"100 T nm": 1.4, "1000 T nm": 29.0}, "HSE06": {"100 T nm": 1.4, "1000 T nm": 28.0}, "r²SCAN with spin–orbit coupling": {"100 T nm": 0.97, "1000 T nm": 20.0}}, "in_r²SCAN_at_100_T_nm": {"field along x": {"current along x": 1.2, "current along y": 2.9, "current along z": 2.1}, "field along y": {"current along x": 3.1, "current along y": 1.7, "current along z": 3.1}, "field along z": {"current along x": 3.6, "current along y": 4.5, "current along z": 1.3}}}, "Fermi_surface": {"r²SCAN": {"rho_lambda_1e-16_ohm_m2": {"along a": 16.3, "along b": 28.1, "along c": 20.9, "mean": 20.7}, "mean_speed_1e5_m_s": 4.63, "ballistic_conductance_1e15_S_m2": {"(001)": 0.364, "(100)": 0.424, "(010)": 0.309, "(110)": 0.33, "(101)": 0.396, "(011)": 0.309, "(111)": 0.33}}, "PBEsol": {"rho_lambda_1e-16_ohm_m2": {"along a": 15.7, "along b": 25.4, "along c": 20.4, "mean": 19.7}, "mean_speed_1e5_m_s": 4.32, "ballistic_conductance_1e15_S_m2": {"(001)": 0.377, "(100)": 0.442, "(010)": 0.333, "(110)": 0.355, "(101)": 0.413, "(011)": 0.332, "(111)": 0.353}}, "LAK": {"rho_lambda_1e-16_ohm_m2": {"along a": 16.7, "along b": 29.3, "along c": 21.4, "mean": 21.3}, "mean_speed_1e5_m_s": 4.78, "ballistic_conductance_1e15_S_m2": {"(001)": 0.355, "(100)": 0.413, "(010)": 0.298, "(110)": 0.319, "(101)": 0.385, "(011)": 0.299, "(111)": 0.32}}, "HSE06": {"rho_lambda_1e-16_ohm_m2": {"along a": 17.7, "along b": 31.1, "along c": 21.9, "mean": 22.3}, "mean_speed_1e5_m_s": 5.31, "ballistic_conductance_1e15_S_m2": {"(001)": 0.344, "(100)": 0.392, "(010)": 0.283, "(110)": 0.302, "(101)": 0.368, "(011)": 0.285, "(111)": 0.304}}, "r²SCAN with spin–orbit coupling": {"rho_lambda_1e-16_ohm_m2": {"along a": 21.6, "along b": 33.6, "along c": 26.0, "mean": 26.2}, "mean_speed_1e5_m_s": 4.06, "ballistic_conductance_1e15_S_m2": {"(001)": 0.29, "(100)": 0.325, "(010)": 0.249, "(110)": 0.266, "(101)": 0.307, "(011)": 0.25, "(111)": 0.266}}}, "at_0_K": {"Hall_coefficient_1e-10_m3_C": {"r²SCAN": {"equal_mean_free_paths": {"field along a": -0.603, "field along b": -3.18, "field along c": -0.778, "mean": -1.52}, "equal_relaxation_times": {"field along a": -1.36, "field along b": -5.86, "field along c": 0.311, "mean": -2.3}}}, "largest_change_of_a_component_with_finer_meshes_and_sheets_in_r²SCAN": {"equal_mean_free_paths": {"1e-10_m3_C": 0.007, "percent_of_the_largest_component": 0.2}, "equal_relaxation_times": {"1e-10_m3_C": 0.011, "percent_of_the_largest_component": 0.2}}}, "copper_calculated_likewise": {"Hall_coefficient_at_295_K_1e-10_m3_C": {"with_the_phonons'_scattering": {"r²SCAN": -0.399, "PBEsol": -0.389, "RPBE": -0.477}, "equal_mean_free_paths": {"r²SCAN": -0.357, "PBEsol": -0.358, "LAK": -0.35, "HSE06": -0.375}, "equal_relaxation_times": {"r²SCAN": -0.452, "PBEsol": -0.453, "LAK": -0.444, "HSE06": -0.472}}, "transverse_magnetoresistance_at_100_T_nm_percent": {"r²SCAN": 0.027, "PBEsol": 0.027, "LAK": 0.027, "HSE06": 0.028}}, "structure_in_r²SCAN": {"conventional_cell": {"lengths_A": [6.9052, 3.5016, 8.1577], "angles_deg": [90.0, 90.0, 90.0]}, "primitive_vectors_A": [[6.9052, 0.0, 0.0], [0.0, 3.5016, 0.0], [0.0, 0.0, 8.1577]], "fractional_sites": [["Hf", 0.0417, 0.25, 0.1667], ["Hf", 0.4583, 0.75, 0.6667], ["Hf", 0.9583, 0.75, 0.8333], ["Hf", 0.5417, 0.25, 0.3333], ["W", 0.1332, 0.25, 0.5605], ["W", 0.3668, 0.75, 0.0605], ["W", 0.8668, 0.75, 0.4395], ["W", 0.6332, 0.25, 0.9395], ["Si", 0.2563, 0.25, 0.8599], ["Si", 0.2437, 0.75, 0.3599], ["Si", 0.7437, 0.75, 0.1401], ["Si", 0.7563, 0.25, 0.6401]]}, "notes_on_the_results": {"doubts": ["For a field along at least one axis, the Hall coefficient's sign depends on the scattering.", "In r²SCAN its bands' parts of the mean Hall coefficient for equal paths nearly cancel, so unequal scattering could change even its sign."]}, "run_times": ["r²SCAN relaxation of the crystal, with a search for lower electronic states, in our DFT code (12 atoms): 144 s on 32 vCPUs (AMD EPYC).", "r²SCAN Fermi sheets at 295 K, with their orbits in a magnetic field, in our DFT code (12 atoms): 327 s on 16 vCPUs (AMD EPYC).", "r²SCAN Fermi sheets at 0 K, with their orbits in a magnetic field, in our DFT code, 2 runs (12 atoms): 103 to 887 s each on 16 vCPUs (AMD EPYC, Intel Xeon).", "PBEsol Fermi sheets at 295 K, with their orbits in a magnetic field, in our DFT code (12 atoms): 448 s on 16 vCPUs (AMD EPYC).", "LAK Fermi sheets at 295 K, with their orbits in a magnetic field, in our DFT code (12 atoms): 583 s on 16 vCPUs (AMD EPYC 9755).", "HSE06 Fermi sheets at 295 K, with their orbits in a magnetic field, in our DFT code (12 atoms): 549 s on 16 vCPUs (AMD EPYC 9755).", "r²SCAN with spin–orbit coupling Fermi sheets at 295 K, with their orbits in a magnetic field, in our DFT code, in which at least one calculation stopped for want of memory: 517 s on 16 vCPUs (AMD EPYC 9755).", "r²SCAN with spin–orbit coupling Fermi sheets at 295 K, with their orbits in a magnetic field, in our DFT code (12 atoms): 198 s on 16 vCPUs (AMD EPYC 9755).", "r²SCAN with spin–orbit coupling Fermi sheets at 295 K, for the sum over their triangles, in our DFT code (12 atoms): 152 s on 16 vCPUs (AMD EPYC)."]}